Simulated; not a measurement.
{"formula": "ZnTe6O13", "space_group": "R-3", "property": "elastic stiffness", "method": {"name": "r²SCAN, from the stresses under strains of about 1% with the atoms relaxed, at 0 K", "program": "dft", "known_error": "In our tests of r²SCAN on semiconductors and insulators without moments, the bulk modulus was typically 6% from the measured one (167 crystals), and the shear modulus 4%, mostly too high (57)."}, "notes": ["The constants are the independent ones, in Voigt's notation, with x along a and y in the plane of a and b.", "The first three moduli are a polycrystal's, as Hill's means of Reuss's and Voigt's bounds, and they give the sound speeds and the Debye temperature. The hydrostatic bulk modulus is a single crystal's, in the limit of zero pressure. The minimum conductivity is Cahill's estimate of what vibrations alone would carry in the same solid fully disordered, at high temperature, and isn't the crystal's.", "An elastically stable crystal can still have unstable vibrations.", "The values leave out spin–orbit coupling.", "The remaining notes are on the crystal's structure and ground state.", "The gap in r²SCAN is typically 20 to 30% too narrow, by our tests."], "values": {"bulk_modulus_GPa": 48.2, "shear_modulus_GPa": 30.3, "young_modulus_GPa": 75.2, "poisson_ratio": 0.24, "elastically_stable": true, "elastic_constants_GPa": {"C11": 107, "C12": 26.1, "C13": 14.3, "C33": 112, "C44": 19.0, "C14": 3.4, "C15": -5.9}, "density_g_per_cm3": 6.0, "hydrostatic_bulk_modulus_GPa": 48.2, "bulk_modulus_bounds_GPa": [48.2, 48.2], "shear_modulus_bounds_GPa": [27.0, 33.7], "universal_anisotropy_index": 1.2, "bulk_over_shear_modulus": 1.59, "young_moduli_along_x_y_z_GPa": [95.4, 95.4, 109], "linear_compressibilities_along_x_y_z_per_TPa": [6.76, 6.76, 7.22], "longitudinal_sound_speed_km_per_s": 3.84, "transverse_sound_speed_km_per_s": 2.25, "mean_sound_speed_km_per_s": 2.49, "debye_temperature_K": 305, "minimum_lattice_thermal_conductivity_W_per_m_K": 0.78}, "structure": {"cell": {"a": 10.197, "c": 19.157}, "sites": [["Zn", "6c", 0, 0, 0.2419], ["Te", "18f", 0.0624, 0.2329, 0.9088], ["Te", "18f", 0.0826, 0.2377, 0.4041], ["O", "6c", 0, 0, 0.4124], ["O", "18f", -0.0009, 0.7478, 0.4476], ["O", "18f", 0.0521, 0.1946, 0.813], ["O", "18f", 0.0548, 0.183, 0.0704], ["O", "18f", 0.0894, 0.8854, 0.3072]], "relaxed_in": "r²SCAN", "starting_structure": "a measured one from the Crystallography Open Database"}, "ground_state": {"method": "r²SCAN", "program": "dft", "energy_above_hull_meV_per_atom": 8, "magnetic_order": "none"}, "run_times": {"this_property": ["r²SCAN relaxation in a fixed cell for the elastic constants, 5 runs (40 atoms, 50 k-points): from 32 s (6 steps) to 2.1 min (8 steps) on 16 vCPUs (AMD EPYC), summing to 7.3 min."]}}